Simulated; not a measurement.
{"formula": "CuZn2InSe4", "space_group": "I-42m", "property": "point defect", "of": {"defect": "N on Se's site"}, "method": {"name": "HSE06 supercell at one k-point, with the atoms held where r²SCAN left them after a search in PBEsol, and corrected for its size", "program": "VASP 6.6.1, with our DFT code for the band gap and the permittivities, our DFT code for the step to the valence-band top, and pydefect 0.10.1 for the correction", "known_error": "Only two deep acceptors' levels were checked, which were 0.06 and 0.13 eV deeper than measured. Any check of this hybrid's levels against measurement, here or in the notes, used r²SCAN's step from the supercell's highest filled level to the valence-band top. None was repeated with the hybrid's own step, which is used here. That step is calculated in our DFT code, and is taken to be the same in VASP."}, "notes": ["Charges from +1 to −1 were calculated, in a supercell of 48 atoms whose images lie 10.7 Å apart. There, at one mean-value k-point, away from Γ, VASP relaxed eight defect structures with PBEsol, and then, with r²SCAN, the best at each charge that the defect held. A relaxation stops, often at its first step in the second functional, once it is predicted to gain under 4 meV more in the first or 8 meV in the second, and that gain is counted. One that runs out of steps may have up to 50 meV left. The size correction (after Kumagai and Oba) uses a static permittivity of 11.0 to 11.2 by axis.", "Only the nearest neighbours are listed, so longer bonds may be left out.", "A shallow level's depth isn't the hybrid's own, since the model takes its mass and permittivity from the study in r²SCAN.", "The remaining notes are on the crystal's structure and ground state.", "r²SCAN puts Cu's and Ag's filled d levels too high, so such a compound's gap is typically 0.6 to 1.1 eV too narrow, and can close."], "structure": {"cell": {"a": 5.735, "c": 11.497}, "sites": [["Cu", "2a", 0, 0, 0], ["Zn", "4d", 0, 0.5, 0.25], ["In", "2b", 0, 0, 0.5], ["Se", "8i", 0.2356, 0.2356, 0.1284]], "relaxed_in": "r²SCAN", "starting_structure": "a calculated one from the Materials Project"}, "values": {"host_band_gap_eV": 1.43, "stable_charges": [0, -1], "transition_levels": [{"charges": "0/-1", "above_valence_band_eV": 0.06, "below_conduction_band_eV": 1.37, "kind": "shallow acceptor"}]}, "ground_state": {"method": "r²SCAN", "program": "our DFT code", "energy_above_hull_meV_per_atom": 5, "magnetic_order": "none"}, "notes_on_the_results": {"notes": ["VASP then ran HSE06 on three of the defect's structures and on the perfect cell, with the atoms held. Those are the states that were stable in r²SCAN or might become so, and the hybrid hasn't tested any other charge. The valence-band top is the perfect cell's highest level, moved by HSE06's own step from its k-point to the true top, and the gap of 1.4 eV is HSE06's by our DFT code. The step from the perfect cell's highest filled level to the valence-band top is 0.31 eV, by two HSE06 runs in our DFT code on r²SCAN's structures: the perfect supercell at its one k-point, and the crystal's own cell on a k-mesh. Having only one k-point shifts that level, usually downwards through the exact exchange, and counting the step from it cancels that error.", "As the Fermi level rises through the gap, the defect's charge goes from 0 to −1. (0/−1) is shallow: no deeper state of its hole was found, and a hydrogen-like model with a calculated band mass of 0.58 free-electron masses binds it by roughly 0.064 eV. No positive state was found to be stable in the gap.", "Counting from the valence-band top, the study from r²SCAN's energies, in the same gap, has (0/−1) shallow, about 0.064 eV from the valence-band top by a hydrogen-like model.", "At a charge of −1, it has 1 Cu at 1.96 Å, 2 Zn at 1.96 Å and 1 In at 2.13 Å, where Se had 1 Cu at 2.41 Å, 2 Zn at 2.47 Å and 1 In at 2.60 Å."]}, "run_times": {"this_property": ["Our DFT code, r²SCAN single point (8 atoms, 75 k-points): 10 s on 4 vCPUs (AMD EPYC).", "Our DFT code, HSE06 single point (8 atoms, 75 k-points): 33 s on 16 vCPUs (AMD EPYC).", "Our DFT code, r²SCAN single point with band energies (8 atoms, 5×5×5 k-mesh, bands at 4 k-points): 12 s on 4 vCPUs (AMD EPYC).", "Our DFT code, r²SCAN DFPT Γ-point phonons, permittivity and Born charges with their ground state (8 atoms, 200 k-points, further k-points of its own for the field's response): 70 s on 16 vCPUs (AMD EPYC).", "pydefect, finite-size charge corrections, 8 runs: 2 s each on 4 vCPUs, summing to 16 s.", "Our DFT code, HSE06 single point of the perfect supercell for the step to the valence-band top (48 atoms, 1 k-point): 15 s on 16 vCPUs (Intel Xeon).", "Our DFT code, HSE06 single point with band edges for the step to the valence-band top (8 atoms, 125 k-points): 14 s on 16 vCPUs (Intel Xeon).", "Its runs, timed or not, include those on the perfect crystal, and the semilocal search for the defect's structures."]}}